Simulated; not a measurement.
{"formula": "BaMg11Al", "space_group": "C2/m", "property": "optical response and colour of a metal", "method": {"name": "r²SCAN", "program": "dft", "known_error": "In our tests on 21 metals, its reflectance near 633 nm missed the measured one by 4 percentage points in the median, but by 19 to 28 in copper, TiN and AuAl₂, and in an earlier test by 38 in VN."}, "notes": ["The spectrum is that of independent particles, without local fields or spin–orbit coupling. The free electrons' damping isn't calculated, but taken as 0.1 eV. The transitions between bands are smeared by 0.1 eV, and their lifetimes, which would smooth peaks and dips, are left out.", "A reflectance is a flat surface's at normal incidence, and the colour is that of its mirror reflection in daylight. They and ε are means over polarisations. The film is free-standing and has that mean ε, and the sunlight is AM1.5G. The sphere is far smaller than the wavelength, and a value for a range is a mean over photon energy.", "The lowest plasmon is taken as the first energy at which ε₁ rises through zero with an ε₂ under 2, or under 5 if that zero is sharp. The strongest peak of energy loss can lie far higher. Over 8 eV ε₁ often grazes zero, so the plasmon can be many eV wide, and another zero could have counted. Its energy hasn't been tested against measurement."], "structure": {"cell": {"a": 5.852, "b": 14.786, "c": 7.937, "beta": 111.15}, "sites": [["Ba", "2a", 0, 0, 0], ["Mg", "2c", 0, 0, 0.5], ["Mg", "4e", 0.25, 0.25, 0], ["Mg", "8j", 0.1073, 0.3907, 0.2259], ["Mg", "8j", 0.1794, 0.1763, 0.3592], ["Al", "2d", 0, 0.5, 0.5]], "relaxed_in": "r²SCAN", "starting_structure": "a calculated one from the Alexandria database"}, "values": {"unscreened_plasma_energy_of_free_electrons_eV": 4.07, "least_unscreened_plasma_energy_over_polarisations_eV": 3.42, "polarisation_of_plasmon_and_onset": "in the direction in which the crystal conducts best", "lowest_plasmon_eV": 10.49, "interband_onset_eV": null, "reflectance_percent": {"450 nm": 81, "550 nm": 81, "633 nm": 81, "650 nm": 80}, "permittivity_at_633_nm": {"ε1": -25, "ε2": 18}, "interband_ε2": {"0.5 eV": 120, "0.75 eV": 81, "1 eV": 62, "1.25 eV": 54, "1.5 eV": 39, "2 eV": 17, "3 eV": 5.0, "5 eV": 1.2}, "plasmonic_quality_−ε1/ε2_at_633_nm": 1.4, "colour_CIELAB": {"L*": 92, "a*": 0, "b*": 0, "C*": 0}, "sunlight_absorbed_by_an_opaque_piece_percent": 20, "daylight_through_a_10_nm_film_percent": 21, "width_of_hyperbolic_range_eV": 0.0, "absorption_of_a_small_sphere_in_water_um2_per_um3": {"400 to 700 nm": 9.7, "700 to 1350 nm": 2.3}, "mean_interband_ε2_from_800_to_2500_nm": 67}, "ground_state": {"method": "r²SCAN", "program": "dft", "energy_above_hull_meV_per_atom": 11, "magnetic_order": "none"}, "notes_on_the_results": {"notes": ["The free electrons' plasma energy is 4.07 eV (4.9 at 7° from a, 3.7 along b and 3.4 nearly perpendicular to the ab plane). The plasmon is given for light polarised in the direction in which the crystal conducts best. With the transitions between bands, the lowest plasmon lies at 10.49 eV, where that polarisation's ε₁ rises through zero and ε₂, with the free electrons' part, is 0.11.", "For light polarised in the direction in which the crystal conducts best, the ε₂ of the transitions between bands is already over 1 at 0.3 eV, the lowest energy that is looked at, so no onset is given. A clear window, in which it stays under 1 just above the plasmon, is looked for only where the plasmon lies under 5 eV.", "At 633 nm, depending on the polarisation, the reflectance runs from 79 to 83%, a contrast of 4 points.", "The absorption of a small sphere of it in water has no strong, clear peak between 0.5 and 5 eV, but rises to 407 μm² per μm³ by 5 eV. The sphere's plasmon needs ε₁ near −3.5 and a small ε₂."]}, "run_times": {"this_property": ["r²SCAN single point with independent-particle optics (13 atoms, 240 k-points, 157 bands, k·p interpolation between the k-points): 55 s on 16 vCPUs (AMD EPYC)."]}}